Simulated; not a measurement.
{"formula": "CsH5I2O6F4", "space_group": "P2_1/c", "property": "elastic stiffness", "method": {"name": "r²SCAN, from the stresses under strains of about 1% with the atoms relaxed, at 0 K", "program": "dft", "known_error": "In our tests of r²SCAN on semiconductors and insulators without moments, the bulk modulus was typically 6% from the measured one (167 crystals), and the shear modulus 4%, mostly too high (57)."}, "notes": ["The constants are the independent ones, in Voigt's notation, with x along a and y in the plane of a and b.", "The first three moduli are a polycrystal's, as Hill's means of Reuss's and Voigt's bounds, and they give the sound speeds and the Debye temperature. The hydrostatic bulk modulus is a single crystal's, in the limit of zero pressure. The minimum conductivity is Cahill's estimate of what vibrations alone would carry in the same solid fully disordered, at high temperature, and isn't the crystal's.", "An elastically stable crystal can still have unstable vibrations.", "The values leave out spin–orbit coupling.", "The remaining notes are on the crystal's structure and ground state.", "The gap in r²SCAN is typically 20 to 30% too narrow, by our tests.", "With spin–orbit coupling a gap in r²SCAN is usually too narrow, so it needn't be nearer the real one than the gap without."], "structure": {"cell": {"a": 4.501, "b": 7.914, "c": 13.92, "beta": 91.22}, "sites": [["Cs", "2a", 0, 0, 0], ["H", "2c", 0, 0, 0.5], ["H", "4e", 0.1696, 0.0751, 0.3933], ["H", "4e", 0.1878, 0.5778, 0.1048], ["I", "4e", 0.4859, 0.1892, 0.7058], ["O", "4e", 0.0044, 0.5992, 0.0659], ["O", "4e", 0.095, 0.2181, 0.7033], ["O", "4e", 0.486, 0.0273, 0.3363], ["F", "4e", 0.4824, 0.0947, 0.8396], ["F", "4e", 0.5091, 0.241, 0.0678]], "relaxed_in": "r²SCAN", "starting_structure": "a measured one from the Crystallography Open Database"}, "values": {"bulk_modulus_GPa": 19.1, "shear_modulus_GPa": 10.6, "young_modulus_GPa": 26.8, "poisson_ratio": 0.27, "elastically_stable": true, "elastic_constants_GPa": {"C11": 52.7, "C12": 8.6, "C13": 14.3, "C22": 29.5, "C23": 12.1, "C33": 26.1, "C44": 13.1, "C55": 9.4, "C66": 8.6, "C15": -0.9, "C25": 0.3, "C35": 0.8, "C46": 0.2}, "density_g_per_cm3": 3.78, "hydrostatic_bulk_modulus_GPa": 18.5, "bulk_modulus_bounds_GPa": [18.5, 19.8], "shear_modulus_bounds_GPa": [10.0, 11.1], "universal_anisotropy_index": 0.62, "bulk_over_shear_modulus": 1.81, "young_moduli_along_x_y_z_GPa": [44.5, 23.8, 18.7], "linear_compressibilities_along_x_y_z_per_TPa": [9.07, 21.7, 23.3], "longitudinal_sound_speed_km_per_s": 2.97, "transverse_sound_speed_km_per_s": 1.67, "mean_sound_speed_km_per_s": 1.86, "debye_temperature_K": 231, "minimum_lattice_thermal_conductivity_W_per_m_K": 0.61}, "ground_state": {"method": "r²SCAN", "program": "dft", "energy_above_hull_meV_per_atom": 0, "magnetic_order": "none"}, "run_times": {"this_property": ["r²SCAN relaxation in a fixed cell for the elastic constants, 9 runs (36 atoms, 48 k-points): from 23 s (4 steps) to 56 s (7 steps) on 16 vCPUs (AMD EPYC), summing to 6.0 min."]}}